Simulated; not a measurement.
{"formula": "SnSe", "space_group": "Pnma", "property": "the electronic and static permittivities, Born charges and optical vibrations at Γ", "method": {"name": "the dielectric response, starting from the crystal as relaxed in revPBE", "program": "our DFT code", "run_in": "revPBE", "as_run": ["Our DFT code calculated the response to a field and the vibrations at Γ by perturbation theory in revPBE, for the relaxed crystal."], "by_quantity": ["birefringence: revPBE, of the electrons alone, at long wavelengths; in size", "refractive index: revPBE, of the electrons alone, at long wavelengths"], "in_general": "Perturbation theory gives the electronic permittivity and, except in most magnets, the Born charges. Where it can't take the ground state's functional, another stands in. Harmonic vibrations give the ions' part. Against measurements, r²SCAN's electronic permittivity was typically 5% off (HSE06's 2%), at worst 31% high or 66% low, and the top frequency 3%. Across 120 crystals, r²SCAN's static permittivity was typically 4% off below 20, and 21% above. Our DFT code gives the electrons' response and force constants. A repeat uses VASP. Our own scripts take slopes where runs give only forces or Berry phases, impose symmetry and sum rules, find the modes, and apply Gonze and Lee's formulas.", "caveats": ["In our tests r²SCAN's ε∞ was 7% above measurement in GaAs, but 29% in Cu₂O, whose band edge has d states."]}, "notes": ["Our DFT code calculated the response to a field and the vibrations at Γ by perturbation theory in revPBE, for the relaxed crystal."], "caution": "Some of these results are doubtful; see the notes after them.", "values": {"electronic_permittivity": 13.98, "static_permittivity": 27.0, "refractive_index": 3.739, "birefringence": 0.327, "lowest_optical_vibration_at_Γ_in_cm⁻¹": 22, "highest_vibration_at_Γ_without_the_longitudinal_shift_in_cm⁻¹": 182, "highest_vibration_at_Γ_with_the_longitudinal_shift_in_cm⁻¹": 182}, "structure": {"cell": {"a": 12.079, "b": 4.219, "c": 4.72}, "sites": [["Sn", "4c", 0.1249, 0.25, 0.127], ["Se", "4c", 0.3522, 0.25, 0.0213]], "relaxed_in": "revPBE", "starting_structure": "a calculated one from the Materials Project"}, "notes_on_the_results": {"notes": ["Electronic permittivity ε∞, with the ions held: 12.71 along a, 15.15 along b and 14.08 along c, with a mean of 13.98. Well below the gap and above the vibrations, the mean gives a refractive index of 3.739, and the birefringence is 0.327. Light that passes straight through the layers has indices of 3.752 and 3.893, which differ by 0.141. In revPBE, whose gaps are usually too narrow, the least direct gap is only 1.10 eV, so the index and the figures that follow from it may be too large. In our tests r²SCAN's ε∞ was 7% above measurement in GaAs, but 29% in Cu₂O, whose band edge has d states.", "Born charges in e, as means over directions: Sn +3.14 (principal values +2.52, +3.32 and +3.60), Se −3.14 (principal values −3.60, −3.59 and −2.25).", "Static permittivity, with the ions free and the cell held: 20.4 along a, 35.0 along b and 25.7 along c, with a mean of 27.0. For a field straight across the layers it is 20.4. Of the 13.0 that the ions add to the mean, 6.60 comes from the vibration at 106 cm⁻¹ (kinetic energy 60% Se and 40% Sn), 2.54 from that at 133 cm⁻¹ (57% Se and 43% Sn) and 1.30 from that at 148 cm⁻¹ (65% Se and 35% Sn). The lowest vibration that adds 0.1 or more is at 59 cm⁻¹ (71% Sn and 29% Se), and adds 0.21. The polar vibrations' mean frequency, weighted by what each adds and taken over inverse squares, is 104 cm⁻¹.", "Optical vibrations at Γ, without the longitudinal shift, run from 22 to 182 cm⁻¹, and number 21. The lowest one's kinetic energy is 62% Sn and 38% Se, and the highest one's 64% Se and 36% Sn. With the field that a long polar wave brings, the polar vibrations reach 180 cm⁻¹ at most, so the highest frequency is still the 182 of one that isn't polar."], "on_the_method": {"caveats": ["In revPBE, whose gaps are usually too narrow, the least direct gap is only 1.10 eV, so the index and the figures that follow from it may be too large."]}}, "run_times": {"this_calculation": ["Our DFT code, revPBE DFPT Γ-point phonons, permittivity and Born charges with their ground state (8 atoms, 100 k-points, 1,008-point k-mesh for the field's response in a reduced basis): 1.9 min on 16 vCPUs (Intel Xeon)."]}}